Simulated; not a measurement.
{"material": "amorphous SiO₂/largely crystalline HfO₂ with an oxide layer of 75% Ga and 25% Be", "family": "dipole layers between amorphous silica and largely crystalline hafnia", "design": {"dopant": "Be", "codopant": "Ga", "share": 75}, "added_cations_1e14_per_cm2": {"Be": 1.81, "Ga": 5.44}, "method": "Learned potentials made this structure. NEP89 quenched the two films, and PET-MAD relaxed them, and then, with every mass set to 25 u, melted the middle of the stack at 5000 K, held it at 3200 K for 4.5 ps, cooled it to 1400 K in 9 ps and then to 100 K, and relaxed it. r²SCAN at 500 eV (PAW, Γ point, dipole correction) then relaxed it for up to 12 steps, towards 0.12 eV/Å. Atoms tagged 0 stayed where the potentials put them, and those tagged 2 moved as one body. The undoped stacks' and crystalline oxides' values were calculated beforehand in the DFT code, with the same PAW files. A threshold shift is the vacuum step of a blank, which is the same stack with a layer of HfO₂, less this stack's.", "check_against_measurements": "This method missed its check: for six elements, differences between mean shifts were 0.32 V off, where 0.25 was allowed and predicting no change gives 0.44. That supports a large change's direction, and not its size. The other quantities are unchecked. No measured shift was compared for Be. No measured shift was compared for Ga.", "limits": "There is no silicon channel, gate metal or fixed charge, and the layer was put at the interface by hand. The potentials have no explicit long-range electrostatics. PET-MAD's energies favour large dipoles more than r²SCAN's do, so it probably exaggerates differences between layers. The slab's free faces can set its gap. The melt's height is fixed by an assumed volume for each oxide, which the added thickness mostly repeats.", "note": "This is one small glass. Its step scatters from glass to glass by 0.6 to 1.2 V, depending on the layer, so only the mean of many is a prediction. A state's shares are as the DFT code divides it among the atoms, and another division would give other shares.", "zero_of_the_shifts": "The blank only adds HfO₂ to HfO₂, which should shift nothing, yet its vacuum step lies 0.26 ± 0.05 V from that of the stack with no layer, for an unknown cause. So the zero of these shifts is unsure by about that much, and those from the blank were mostly more negative than the measured ones.", "threshold_shift_of_all_cells_V": {"mean": 0.163, "standard_error": 0.08, "cells": 128, "mean_from_the_stack_with_no_layer": 0.428}, "r2SCAN": {"vacuum_step_hafnia_less_silica_eV": -2.635, "slab_gap_eV": 3.682, "highest_filled_state_shares": {"Si": 0.03, "O": 0.96, "Hf": 0.0, "Be": 0.01, "Ga": 0.0}, "lowest_empty_state_shares": {"Si": 0.0, "O": 0.37, "Hf": 0.62, "Be": 0.01, "Ga": 0.0}, "threshold_shift_V": 1.108, "largest_force_left_eV_per_angstrom": 0.106, "dopants": {"Be": {"effective_coordination_number": 2.87, "oxygen_bond_angstrom": 1.547, "share_of_its_oxygens_on_Si": 0.33, "share_of_its_oxygens_on_Hf": 0.5}, "Ga": {"effective_coordination_number": 4.19, "oxygen_bond_angstrom": 1.878, "share_of_its_oxygens_on_Si": 0.45, "share_of_its_oxygens_on_Hf": 0.5}}, "Si_O_Si_bridges": 40, "oxygens_on_one_Si": 16, "O_O_bonds": 0}, "structure_from_the_learned_potentials": {"cell_angstrom": [10.5, 10.5, 28.0], "elements": "Si Si O O Si O Si O Si Si O O O O O O Si O O Si O O Si O O O O O Si O O O O Si O O Si Si O O Si O Si Si O O Si Si O O O O O O Si O O O O O O O Si O O Si O Si Si O O Si O O O Hf Hf O Hf Hf O Hf Hf O O O O O O Hf O O O O O O O O O Hf Hf O O O Hf Hf O O O Hf O O O O Hf O Hf O O Hf Hf O Hf Hf Hf Hf O O O O O Hf O Hf O O O O O Hf O O O Hf O O Be Ga O Ga O O Ga Ga O O O Ga Be O O O Ga", "tags": "1010111100011110001000011011000000011001111000111010100111000110000100011122122211121221221112212221211211121222212111221211212111222211212111221111111111111111111", "positions_angstrom": [[4.378, 6.146, 13.537], [3.743, 7.962, 6.069], [9.826, 6.718, 10.359], [6.683, 7.696, 7.964], [9.816, 6.422, 11.969], [1.259, 7.972, 9.316], [7.822, 9.721, 10.859], [2.719, 5.641, 9.153], [7.82, 4.75, 7.122], [2.595, 2.684, 7.398], [5.491, 1.182, 6.235], [4.791, 0.812, 14.458], [1.159, 4.015, 17.439], [3.99, 3.306, 16.933], [8.255, 0.623, 11.534], [7.615, 5.301, 8.64], [2.109, 6.927, 8.378], [10.08, 1.79, 8.235], [6.332, 6.707, 10.425], [6.416, 6.373, 8.848], [4.412, 10.348, 8.197], [3.906, 3.559, 7.718], [4.159, 0.345, 6.661], [9.962, 10.438, 13.708], [7.288, 8.655, 11.967], [9.396, 4.462, 6.958], [3.088, 2.547, 11.923], [4.508, 0.606, 10.706], [6.806, 7.455, 6.352], [1.114, 6.364, 7.246], [6.284, 1.548, 8.732], [2.072, 2.208, 8.834], [2.573, 7.153, 5.217], [4.028, 4.717, 8.838], [5.128, 5.672, 8.185], [10.394, 3.212, 10.327], [10.123, 8.051, 9.478], [6.64, 1.864, 7.166], [7.368, 5.939, 6.096], [3.861, 4.923, 12.6], [9.935, 3.509, 11.861], [10.488, 4.968, 12.246], [8.955, 0.426, 14.856], [9.496, 8.738, 6.424], [3.752, 9.564, 5.769], [1.523, 3.654, 6.725], [6.075, 0.312, 15.236], [0.579, 1.963, 9.504], [4.503, 4.044, 10.215], [0.493, 5.216, 5.029], [8.242, 6.292, 12.347], [6.892, 3.44, 6.889], [8.417, 3.304, 12.294], [9.544, 8.254, 7.985], [1.056, 6.641, 5.654], [9.304, 9.199, 10.31], [0.679, 0.739, 10.567], [6.337, 1.056, 16.756], [3.296, 7.754, 7.633], [2.926, 1.389, 6.508], [8.011, 1.134, 6.769], [0.205, 2.35, 12.757], [4.329, 3.625, 11.76], [10.473, 7.84, 5.472], [5.292, 7.533, 5.736], [9.605, 1.288, 6.741], [10.063, 10.273, 6.359], [5.403, 0.343, 9.416], [0.107, 3.94, 6.021], [7.954, 8.522, 5.882], [10.096, 2.412, 5.632], [6.901, 7.086, 11.911], [6.102, 7.156, 17.4], [0.688, 7.745, 17.405], [1.965, 4.056, 21.154], [8.685, 0.555, 22.536], [7.871, 2.786, 16.66], [4.683, 7.561, 20.961], [3.438, 0.558, 22.546], [6.099, 2.307, 21.435], [5.882, 5.698, 19.394], [1.994, 9.39, 17.565], [2.161, 2.275, 17.162], [9.936, 4.06, 20.95], [0.57, 2.303, 19.394], [9.934, 0.558, 20.954], [4.734, 2.311, 22.912], [8.684, 5.755, 19.241], [4.684, 0.561, 20.958], [0.852, 5.808, 21.436], [1.594, 6.136, 15.469], [8.528, 7.273, 17.216], [0.844, 0.653, 17.399], [9.933, 7.559, 20.951], [1.964, 7.56, 21.156], [2.594, 0.36, 12.961], [9.982, 2.31, 22.91], [7.542, 9.308, 22.96], [7.541, 5.803, 22.965], [7.327, 8.866, 17.191], [6.099, 9.308, 21.438], [3.498, 5.547, 18.601], [5.835, 2.234, 19.273], [2.291, 2.308, 22.971], [9.76, 7.574, 18.822], [9.893, 0.589, 18.834], [3.218, 7.738, 17.493], [2.292, 9.308, 22.97], [0.672, 9.368, 19.341], [3.436, 7.558, 22.547], [7.214, 0.557, 21.144], [4.684, 4.065, 20.96], [1.964, 0.558, 21.157], [3.282, 9.891, 19.117], [0.851, 2.307, 21.439], [3.265, 1.957, 19.0], [1.559, 7.642, 14.285], [0.68, 5.856, 19.211], [9.983, 9.304, 22.91], [8.688, 7.554, 22.537], [9.987, 4.086, 18.78], [7.54, 2.305, 22.959], [4.922, 0.629, 18.338], [4.706, 7.362, 18.761], [0.85, 9.307, 21.439], [1.874, 6.047, 17.427], [7.214, 4.058, 21.145], [5.844, 9.339, 18.864], [8.859, 4.436, 17.087], [8.719, 9.881, 16.046], [7.21, 7.556, 21.152], [3.436, 4.057, 22.546], [9.983, 5.805, 22.907], [8.687, 4.055, 22.535], [6.677, 3.269, 14.955], [8.653, 9.418, 18.751], [4.734, 5.808, 22.922], [8.706, 2.182, 18.425], [2.291, 5.808, 22.966], [4.788, 3.972, 18.808], [2.023, 9.298, 15.392], [3.275, 7.323, 13.468], [4.736, 9.31, 22.916], [6.097, 5.805, 21.443], [0.152, 7.46, 12.881], [5.777, 6.72, 12.985], [3.504, 0.932, 11.756], [1.908, 2.084, 13.295], [6.081, 9.273, 15.645], [3.09, 0.238, 14.839], [7.361, 0.763, 14.221], [6.293, 4.281, 17.333], [5.204, 4.085, 15.73], [7.429, 5.781, 17.847], [9.211, 1.902, 15.507], [2.171, 1.993, 15.109], [5.617, 2.909, 12.328], [10.04, 0.599, 11.992], [2.934, 0.682, 19.868], [4.552, 5.579, 15.045], [6.627, 9.814, 9.788], [3.473, 0.424, 16.844], [7.091, 2.563, 13.242]]}, "structure_after_r2SCAN": {"cell_angstrom": [10.5, 10.5, 28.0], "elements": "Si Si O O Si O Si O Si Si O O O O O O Si O O Si O O Si O O O O O Si O O O O Si O O Si Si O O Si O Si Si O O Si Si O O O O O O Si O O O O O O O Si O O Si O Si Si O O Si O O O Hf Hf O Hf Hf O Hf Hf O O O O O O Hf O O O O O O O O O Hf Hf O O O Hf Hf O O O Hf O O O O Hf O Hf O O Hf Hf O Hf Hf Hf Hf O O O O O Hf O Hf O O O O O Hf O O O Hf O O Be Ga O Ga O O Ga Ga O O O Ga Be O O O Ga", "tags": "1010111100011110001000011011000000011001111000111010100111000110000100011122122211121221221112212221211211121222212111221211212111222211212111221111111111111111111", "positions_angstrom": [[4.501, 6.057, 13.477], [3.743, 7.962, 6.069], [9.846, 6.658, 10.249], [6.683, 7.696, 7.964], [9.908, 6.399, 11.861], [1.282, 7.987, 9.319], [7.833, 9.707, 10.834], [2.718, 5.637, 9.159], [7.82, 4.75, 7.122], [2.595, 2.684, 7.398], [5.491, 1.182, 6.235], [5.052, 0.629, 14.176], [1.458, 3.934, 17.116], [4.291, 3.154, 16.697], [8.267, 0.636, 11.491], [7.615, 5.301, 8.64], [2.109, 6.927, 8.378], [10.08, 1.79, 8.235], [6.367, 6.712, 10.429], [6.416, 6.373, 8.848], [4.412, 10.348, 8.197], [3.906, 3.559, 7.718], [4.159, 0.345, 6.661], [10.16, 10.291, 13.534], [7.268, 8.675, 11.955], [9.396, 4.462, 6.958], [3.138, 2.482, 11.806], [4.606, 0.494, 10.695], [6.806, 7.455, 6.352], [1.114, 6.364, 7.246], [6.284, 1.548, 8.732], [2.072, 2.208, 8.834], [2.573, 7.153, 5.217], [4.028, 4.717, 8.838], [5.128, 5.672, 8.185], [10.499, 3.225, 10.272], [10.149, 8.04, 9.457], [6.64, 1.864, 7.166], [7.368, 5.939, 6.096], [4.027, 4.766, 12.622], [10.025, 3.496, 11.792], [10.572, 4.955, 12.192], [9.223, 0.394, 14.684], [9.496, 8.738, 6.424], [3.752, 9.564, 5.769], [1.523, 3.654, 6.725], [6.328, 0.186, 14.992], [0.604, 1.95, 9.464], [4.562, 4.038, 10.182], [0.493, 5.216, 5.029], [8.357, 6.356, 12.311], [6.892, 3.44, 6.889], [8.486, 3.343, 12.136], [9.544, 8.254, 7.985], [1.056, 6.641, 5.654], [9.352, 9.173, 10.368], [0.725, 0.688, 10.468], [6.585, 0.966, 16.484], [3.296, 7.754, 7.633], [2.926, 1.389, 6.508], [8.011, 1.134, 6.769], [0.251, 2.291, 12.667], [4.419, 3.513, 11.686], [10.473, 7.84, 5.472], [5.292, 7.533, 5.736], [9.605, 1.288, 6.741], [10.063, 10.273, 6.359], [5.454, 0.299, 9.375], [0.107, 3.94, 6.021], [7.954, 8.522, 5.882], [10.096, 2.412, 5.632], [6.975, 7.079, 11.894], [6.449, 7.052, 17.106], [1.035, 7.627, 17.084], [2.32, 3.947, 20.813], [9.039, 0.446, 22.195], [8.116, 2.709, 16.349], [5.038, 7.452, 20.62], [3.793, 0.448, 22.204], [6.454, 2.198, 21.094], [6.227, 5.596, 19.072], [2.334, 9.266, 17.272], [2.428, 2.162, 16.982], [10.29, 3.95, 20.609], [0.935, 2.19, 19.018], [10.289, 0.449, 20.613], [5.089, 2.201, 22.571], [9.025, 5.653, 18.905], [5.038, 0.452, 20.617], [1.206, 5.698, 21.095], [1.78, 6.039, 15.141], [8.881, 7.205, 16.88], [1.151, 0.511, 17.092], [10.287, 7.449, 20.61], [2.319, 7.45, 20.815], [2.667, 0.281, 12.814], [10.337, 2.201, 22.569], [7.897, 9.199, 22.619], [7.896, 5.694, 22.624], [7.653, 8.774, 16.963], [6.453, 9.198, 21.097], [3.837, 5.451, 18.292], [6.184, 2.148, 18.951], [2.646, 2.198, 22.63], [10.115, 7.453, 18.501], [10.178, 0.453, 18.47], [3.564, 7.621, 17.146], [2.647, 9.199, 22.629], [1.013, 9.257, 19.015], [3.791, 7.448, 22.206], [7.568, 0.448, 20.803], [5.039, 3.956, 20.619], [2.318, 0.448, 20.816], [3.632, 9.726, 18.835], [1.206, 2.198, 21.098], [3.587, 1.798, 18.749], [1.719, 7.606, 14.045], [1.032, 5.752, 18.875], [10.338, 9.194, 22.569], [9.042, 7.444, 22.196], [10.304, 3.981, 18.426], [7.895, 2.196, 22.618], [5.236, 0.53, 18.066], [5.026, 7.249, 18.434], [1.205, 9.197, 21.098], [2.223, 5.937, 17.064], [7.569, 3.948, 20.804], [6.194, 9.234, 18.576], [9.139, 4.35, 16.757], [9.063, 9.979, 15.998], [7.565, 7.446, 20.811], [3.791, 3.948, 22.206], [10.337, 5.695, 22.566], [9.042, 3.945, 22.194], [6.865, 3.127, 14.672], [8.981, 9.263, 18.54], [5.088, 5.699, 22.581], [9.042, 2.095, 18.085], [2.645, 5.699, 22.626], [5.133, 3.888, 18.491], [2.278, 9.216, 15.151], [3.432, 7.243, 13.253], [5.09, 9.201, 22.575], [6.451, 5.696, 21.102], [0.298, 7.475, 12.669], [5.934, 6.608, 13.01], [3.561, 0.877, 11.652], [1.955, 1.996, 13.17], [6.438, 9.154, 15.405], [3.335, 0.171, 14.603], [7.635, 0.656, 14.051], [6.594, 4.21, 17.01], [5.435, 3.977, 15.448], [7.783, 5.694, 17.484], [9.503, 1.91, 15.198], [2.425, 1.915, 14.934], [5.693, 2.712, 12.166], [10.094, 0.493, 11.845], [3.262, 0.515, 19.556], [4.632, 5.512, 15.011], [6.711, 9.786, 9.696], [3.783, 0.305, 16.581], [7.241, 2.351, 12.935]]}, "run_times": ["melt and quench of 2 cells with the learned potential PET-MAD, 64 runs (163 atoms): 2,956 to 6,486 s each on 4 vCPUs (AMD EPYC).", "r²SCAN relaxation, 128 runs (163 atoms): 114 to 1,093 s each on 16 vCPUs (AMD EPYC, Intel Xeon).", "HSE06 single point, 4 runs (163 atoms): 380 to 1,127 s each on 16 vCPUs (AMD EPYC, Intel Xeon)."]}